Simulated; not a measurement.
{"property": "adsorption energy", "adsorbate": "SiH3", "adsorbate_name": "silyl radical", "adsorbate_formula": "H3Si", "surface": "bare Co(0001)", "series": ["Adsorption of SiHx on bare Co(0001), changing the number of H", "Adsorption of SiH3 on the close-packed faces of bare metals, changing the metal", "Adsorption of SiH3 on the metals, nitrides and oxides that meet in selective deposition, changing the surface"], "definition": "The energy of the slab with one adsorbate, less those of the relaxed clean slab and the free adsorbate, so that a negative one means binding. It has no zero-point, thermal or spin–orbit term.", "method": "Plane-wave PAW DFT, with a dipole correction and Gaussian smearing of 0.2 eV, extrapolated to none. r²SCAN+rVV10 relaxed the slabs at a cutoff of 570 eV with a shifted 2×2 mesh, and their energies are single points with a shifted 3×3 mesh. rev-vdW-DF2, vdW-DF2 and RPBE each relaxed the lowest structure and its references again, with no search of its own (so a looser form may be lower in it) and with the slab scaled to its own lattice, at 510 eV (570 for vdW-DF2). The free adsorbate is in a box, at Γ with 0.01 eV of smearing. The DFT code's cutoffs are the middle of a smooth edge, and its single points have its search for lower electronic states. Its runs with the adsorbate are spin-polarised, with a free moment.", "slab": "The slab was cut from the bulk crystal, with 4 atomic layers. The lowest 2 are held at the bulk's places. Its cell has 64 Co, and one adsorbate on one side, which is 1.19 per nm².", "search": "The learned potential PET-MAD with D3, the learned potential PET-OMat with D3 and another learned potential proposed poses from 288 starts and 96 further moves. DFT took a few steps in 8 trials, and went on to relax 4. The search was for the whole molecule, and didn't look for its reactions, whose products may lie much lower. Starts were put in contact, so a barrier may lie between the gas and a structure here.", "known_errors": "Against 21 measured energies of atoms, CH₃, CO and NO on late transition metals, most at a higher coverage than ours, r²SCAN+rVV10 failed our check. It missed them by 0.55 eV on average (23% of their mean), always binding too strongly, and changes between like cases by 0.14 eV (38%). The other methods' errors in the energies were 20% in rev-vdW-DF2, 8% in vdW-DF2 and 8% in RPBE. For CO and NO alone r²SCAN+rVV10's error was 51%, and it put CO on another site on 4 of 5 metals where it is measured on top. None of those adsorbates had Si. Against the RPA on its own structures, on Cu, Ru, Mo and TiN, r²SCAN+rVV10 bound molecules more strongly by 0.42 eV on average (44%, in 38 cases), and atoms and radicals by 0.45 eV (12%, in 17). rev-vdW-DF2 did so by 21% and 13%. In 70 random cases, two searches that were at least as thorough as this one differed by over 0.05 eV in five (by up to 1.2 eV, or about 50%), and in a sixth only one of them found a minimum with the molecule whole. So a lower structure is missed in a few per cent or more. In 25 cases, 1.3 to 2 times the area moved the energy by 0.02 eV on average (1%), and 0.19 at most. On ten metallic faces two more held layers moved CO's and O's energies by 0.06 eV on average (2%), and by 0.13 at most.", "adsorption_energy_eV": {"r²SCAN+rVV10": -3.36, "rev-vdW-DF2": -3.31, "vdW-DF2": -2.16, "RPBE": -2.57}, "agreement": "The 4 functionals agree on the sign. They span 1.20 eV, or 36% of r²SCAN+rVV10's value.", "in_r²SCAN+rVV10": {"geometry": {"about": "A bond here is a distance within 0.4 Å of the sum of two covalent radii, or 0.3 Å with H.", "binding": "Its Si is bonded to 3 Co of the surface; 2 of its H are each bonded to 1 Co of the surface.", "bonds_to_the_surface": {"adsorbate Si (which had bonds to 3 H) to surface Co": {"ang": [2.25, 2.26, 2.26], "bond_index_ICOBI": [0.51, 0.31, 0.31]}, "adsorbate H (which had bonds to 1 Si) to surface Co": {"ang": [1.63, 1.63], "bond_index_ICOBI": [0.2, 0.2]}}, "height_of_its_lowest_Si_over_the_outermost_Co_ang": 1.77, "its_most_changed_bonds_free_and_adsorbed_ang": {"Si–H": [[1.482, 1.688], [1.482, 1.687], [1.482, 1.482]]}, "angles_free_and_adsorbed_deg": {"at its bonded Si": [[111.5, 111.5, 111.5], [98.1, 98.2, 101.4]]}, "largest_move_in_the_slab_but_for_H_ang": {"Co": 0.13}, "shortest_distance_to_its_periodic_images_ang": 7.24}, "parts_of_the_energy_eV": {"straining_the_slab": 0.12, "straining_the_adsorbate": 0.76, "joining_the_two_in_those_shapes": -4.24}, "rVV10's_term_within_the_whole_eV": -0.27, "bader_charges_e": {"net_on_the_adsorbate's_atoms": -0.06, "at_its_closest_bonds_before_and_after": {"adsorbate Si (which had bonds to 3 H)": [2.07, 1.68], "adsorbate H (which had bonds to 1 Si)": [-0.69, -0.54], "surface Co": [-0.02, -0.17]}}, "dipole_of_the_free_adsorbate_debye": 0.02, "work_function_clean_and_covered_eV": [5.11, 4.72], "d_band_centre_of_the_clean_site_from_the_fermi_level_eV": {"Co": -1.68}, "moments_muB": {"free_adsorbate": 1.0, "clean_slab": 114.54, "slab_with_the_adsorbate": 114.27, "of_which_on_the_adsorbate_by_hirshfeld": -0.06, "sum_of_the_slab's_atoms'_sizes_clean_and_covered": [114.6, 114.3]}, "vibrations": {"about": "Harmonic and unscaled. The slab is fixed but for atoms bonded to the adsorbate (unless 6.5 or more times as heavy as their partner), so some modes are partly the slab's. The zero-point change is with all of it fixed. The adsorbed list has only modes with over 12% of their kinetic energy on the adsorbate. Modes against the surface are rough, and those under 100 cm⁻¹ aren't listed.", "free_per_cm": [2242, 2241, 2203, 932, 931, 718], "adsorbed_per_cm": [2211, 1526, 1522, 1077, 1062, 587, 520, 467, 406, 391, 285, 280, 236, 156, 122, 120], "change_of_zero_point_energy_on_adsorption_eV": 0.05}, "other_relaxed_structures": [{"binding": "Its Si is bonded to 3 Co of the surface; 2 of its H are each bonded to 1 Co of the surface.", "closest_bonds": ["adsorbate Si (which had bonds to 3 H) to surface Co, 2.24 Å", "adsorbate Si (which had bonds to 3 H) to surface Co, 2.27 Å"], "energy_from_the_same_zero_eV": -3.33}, {"binding": "It is split into SiH (bonded to the surface's Co) and 2 × H (bonded to the surface's Co). Within the adsorbate 2 Si–H bonds opened.", "energy_from_the_same_zero_eV": -2.95}], "structure": {"about": "In Å, from the slab's nearest atom, with z along the outward normal.", "cell_ang": [[9.853, 0.0, 0.0], [-4.927, 8.533, 0.0], [0.0, 0.0, 23.0]], "adsorbate": ["Si -0.04 1.52 1.67", "H -0.25 1.64 3.14", "H 1.53 2.12 1.60", "H 0.23 -0.15 1.61"], "nearest_atoms_of_the_slab": ["Co 0.00 0.00 0.00", "Co 1.29 2.24 0.00", "Co -1.26 2.22 -0.09", "Co 3.72 2.20 -0.11", "Co 1.25 -2.08 -0.11", "Co 2.50 0.05 -0.11", "Co 2.47 4.35 -0.12", "Co -1.24 -2.08 -0.12", "Co -0.01 4.34 -0.10", "Co -2.47 0.07 -0.10", "Co 2.46 2.91 -2.03", "Co 0.00 -1.34 -2.03", "Co 1.22 0.79 -1.98"]}}, "as_the_other_functionals_relaxed_it": {"rev-vdW-DF2": {"lattice_longer_by_percent": 0.4, "bond_from_its_Si_to_Co_ang": 2.23}, "vdW-DF2": {"lattice_longer_by_percent": 3.6, "bond_from_its_Si_to_Co_ang": 2.29}, "RPBE": {"lattice_longer_by_percent": 2.0, "bond_from_its_Si_to_Co_ang": 2.26}}, "orbital_levels_from_the_vacuum_eV": {"about": "An empty level within 1.2 eV of the vacuum is left out.", "r²SCAN+rVV10": {"free_adsorbate": {"highest_filled": -5.62, "lowest_empty": -2.9}}}, "runs_below": "They are those on the slab with its adsorbate, and any that ran out of memory. The references' had like inputs, and are left out with their warnings. The first steps were stopped after six on purpose, which the DFT code can call a failure.", "run_times": ["relaxations with a learned potential, and not DFT (68 atoms): 28 s on one shared H100.", "search for poses with the learned potential PET-MAD-S 1.6.0 and D3 (68 atoms): 536 s on 16 vCPUs (Intel Xeon).", "search for poses with the learned potential PET-OMat-S 1.0.0 and D3 (68 atoms): 214 s on 16 vCPUs (Intel Xeon).", "r²SCAN+rVV10 first steps from several poses in the DFT code, 2 runs (68 atoms): 979 to 1,182 s each on 8 vCPUs (AMD EPYC).", "r²SCAN+rVV10 relaxation, 4 runs (68 atoms): 102 to 223 s each on 8 vCPUs (AMD EPYC).", "run in the DFT code that needed more memory: 1,136 s on 8 vCPUs (AMD EPYC).", "r²SCAN+rVV10 forces at displaced structures, for vibrations, in the DFT code (68 atoms): 2,277 s on 16 vCPUs (AMD EPYC).", "r²SCAN+rVV10 single point, 3 runs (68 atoms): 403 to 879 s each on 16 vCPUs (AMD EPYC).", "rev-vdW-DF2 relaxation (68 atoms): 131 s on 8 vCPUs (AMD EPYC).", "rev-vdW-DF2 single point (68 atoms): 108 s on 16 vCPUs (AMD EPYC).", "vdW-DF2 relaxation (68 atoms): 202 s on 8 vCPUs (AMD EPYC).", "vdW-DF2 single point (68 atoms): 162 s on 16 vCPUs (AMD EPYC).", "RPBE relaxation (68 atoms): 100 s on 8 vCPUs (AMD EPYC).", "RPBE single point (68 atoms): 344 s on 16 vCPUs (Intel Xeon)."]}